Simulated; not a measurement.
{"step": "Al(CH3CH(CH2)CH3)3* → Al(CH3CH(CH2)CH3)2* + CH3CH(CH2)CH3*", "covered_by": "dmap*, 3 in the cell, or 1.8 a nm²", "abbreviations": {"CH3CH(CH2)CH3": "isobutyl, C4H9", "dmap": "1-dimethylamino-2-propoxide, C5H12NO"}, "face": "NiAl(110)", "about": "Part of a network of reactions for the thermal atomic layer deposition of NiAl on itself. The slab was cut from the crystal at rev-vdW-DF2's lattice (a = 2.881 Å), and is 6.2 Å thick, with its lowest 50% of atoms held and Al and Ni outermost. In rev-vdW-DF2 it had the lowest surface energy of 8 endings of 5 low-index faces that aren't polar, each in its smallest cell, at chemical potentials midway between those of the film's equilibria with its two neighbouring solids. In rev-vdW-DF2's tests of this slab with Cl, CO and an adatom, a finer k-mesh than the energies' moved an energy of adsorption by up to 0.02 eV (1.2%), a wider cell (where the site was the same) by 0.01 eV (1.1%), and more held layers by 0.04 eV (2.9%), where the percentages are of those energies' mean size.", "method": "Plane-wave PAW DFT in our DFT code. rev-vdW-DF2 made the structures and vibrations, from starts that learned potentials proposed, and r²SCAN+rVV10, optB88-vdW and RPBE are single points on those structures. optB88-vdW is close kin to rev-vdW-DF2, so their agreement shows little. RPBE has no dispersion, so it binds large fragments too weakly, to the slab and to each other. A star marks what is adsorbed. Energies are electronic, with no zero-point energy unless they say so. PET-MAD ran with D3 dispersion. The slab is Al56Ni56, with its lowest 56 atoms held, in a cell of 1.64 nm² by 25 Å, with a dipole correction. Its k-mesh is 2×2 shifted for structures and 3×3 for energies, which are extrapolated from a Gaussian smearing of 0.2 eV. Each energy had a search for lower electronic states. rev-vdW-DF2's also tested for a magnet, and the other methods have spin only where it found one. In a bond or a structure the slab's atoms are marked (s) and the layer's (l), and z is from the slab's highest atom under the layer alone. Atoms count as bonded within 1.22 times the sum of their covalent radii plus 0.1 Å, and hollows of different stacking aren't told apart. Wavenumbers are with the slab held still, so by the reduced mass the stretch of a bond to one of its atoms is too low, by up to about half where that atom is much the lighter. The layer is held still too, so the stretch of a heavy atom's bond to one of its light atoms can be several times too low. The layer's copies are spectators, and whatever the equation names is added to them. Every structure has that same count, which stay whole on the slab but are arranged anew, and its energy is taken against the layer alone, as its own search arranged it, which needn't be the lowest way. What is added can squeeze the spectators into the rest of a small cell, which can cost more than on a wide face at this coverage. Only a metal atom that is added, bare or in a complex, may bond to spectators, and not if one of its ligands is their like. Any other bond to one counts as another species, and so as another step. Whether such a layer would form, or last at a process's temperature, isn't tested here. Each reactant and product is at its lowest found, in a cell of its own with the whole layer. But Al(CH3CH(CH2)CH3)3* was sought by landing the free molecule, so a lower form may lie behind a barrier. A path may pass through such a form, and the values still count from the given one.", "the_layer_alone_in_rev-vdW-DF2": {"copies_by_their_bonds": {"N to 1 Al; O to 2 Al": 1, "N to 1 Al; O to 1 Al": 1, "N to 1 Al; O to 2 Al and 1 Ni": 1}}, "search": "The learned potential PET-MAD began 18 scans and 40 guesses with the bonds half made, tried tops in 64 further arrangements of the spectators, and refined the lowest. DFT tried 3 of its lowest paths, and a lower one may exist. Moves between sites, of the spectators too, are taken to be faster than the step.", "known_errors": ["Against 15 barriers of small molecules on Ru, Rh, Ir and NiAl, derived from measurements (three are those of functionals that match molecular beams, one of them RPBE), the mean absolute error was 0.41 eV (46% of the mean size) in rev-vdW-DF2, 0.50 (55%) in r²SCAN+rVV10, 0.35 (39%) in optB88-vdW and 0.16 (18%) in RPBE. On average rev-vdW-DF2 put the 7 from the gas 0.56 eV (77%) too low, the 5 splittings on the surface 0.29 eV (31%) too low and the 3 recombinations 0.28 eV (22%) too high. In rev-vdW-DF2, 29 differences between them of over 0.2 eV (0.87 on average) were 58% off, and 86% had the right sign. So rev-vdW-DF2 missed our pass mark (0.2 eV and 25%, with differences under 50% off and 85% right in sign). RPBE met it. Trends between faces are barely tested. No measured case had a halogen, a precursor or a large ligand, or was on Mo or a silicide.", "In all 26 whole reactions that were checked against tabulated enthalpies (of metal halides, carbonyls and RuO₄), all four methods put the way from the gaseous precursor to the film too far uphill, by a mean 1.6 to 1.9 eV a molecule (47% to 57% of the mean size). Their spread doesn't show this error, and how it's shared among the steps is unknown.", "That check is of clean faces. Among spectators only two values were checked, water's binding among O on Ru and CO's barrier to burning among O on Rh (with 0.44 of a layer, against the measured 0.5), and the mean absolute error was 0.18 eV (20% of the mean size) in rev-vdW-DF2, 0.33 (37%) in r²SCAN+rVV10, 0.18 (21%) in optB88-vdW and 0.27 (30%) in RPBE. These are too few for a pass.", "A lower arrangement may exist. A fragment that is no step's reactant has seldom had such a start.", "Of 161 random states and tops on covered faces, a search twice as long from another seed found one lower by over 0.1 eV for 29 (18%), by 1.12 eV at most, and only a higher one for 25. It found one for 1 of the 2 that had none.", "In 14 random cases with no spin in the narrower cells, VASP's r²SCAN+rVV10 gave the saddles' heights over their two ends within 0.008 eV of this program's on average (1.0% of their mean size), and 0.04 eV at worst."], "outcome": "The top is a saddle that was converged on DFT's forces, with a negative curvature along its mode. DFT relaxations from its two sides gave the structures before and after it. Those could stop at 0.05 eV/Å, so either may be a shelf and no true minimum.", "top_above_the_reactants_eV": {"covered": {"rev-vdW-DF2": 0.62, "r²SCAN+rVV10": 0.48, "optB88-vdW": 0.58, "RPBE": 2.26, "range": "1.78 eV, 181% of their mean size (0.14 eV without RPBE)"}, "clean": {"rev-vdW-DF2": 0.08, "r²SCAN+rVV10": 0.05, "optB88-vdW": 0.13, "RPBE": 0.24}}, "top_above_the_free_molecule_eV": {"covered": {"rev-vdW-DF2": -0.06, "r²SCAN+rVV10": -0.26, "optB88-vdW": -0.41, "RPBE": 2.85, "range": "3.26 eV, 364% of their mean size (0.35 eV without RPBE)", "signs": "differ, but only by RPBE's"}, "clean": {"rev-vdW-DF2": -1.17, "r²SCAN+rVV10": -1.33, "optB88-vdW": -1.23, "RPBE": 0.86}}, "rise_of_the_top_from_the_clean_face_eV": {"rev-vdW-DF2": 1.11, "r²SCAN+rVV10": 1.07, "optB88-vdW": 0.82, "RPBE": 1.99, "range": "1.17 eV, 94% of their mean size (0.29 eV without RPBE)", "signs": "agree"}, "rates": {"about": "By transition-state theory, at kT/h over the highest in free energy of the top and the two sides, with no tunnelling, diffusion or count of equivalent paths. Where two fragments meet, a constant is per site, and is to be multiplied by both coverages. The adsorbate's atoms vibrate harmonically on a rigid slab, with imaginary modes and those under 50 cm⁻¹ raised to that, which understates the entropy of what is loosely bound. They leave out the layer's own vibrations and the entropy of its arrangements. The products apart have no energy here, so no rise to them is counted.", "°C": [200, 300, 400], "forward": {"rev-vdW-DF2_zero_point_change_to_the_top_eV": 0.01, "rev-vdW-DF2_prefactor_over_the_top_at_300_°C_per_s": "2.3e+10", "log10_rate_constant_per_s": {"rev-vdW-DF2": [3.7, 4.8, 5.6], "r²SCAN+rVV10": [5.3, 6.1, 6.7], "optB88-vdW": [4.1, 5.2, 6.0], "RPBE": [-13.7, -9.5, -6.6], "range": [19.0, 15.6, 13.3], "range_without_RPBE": [1.6, 1.3, 1.1]}}, "from_the_gas": {"about": "Of an ideal gas that is trapped at every collision, and then either leaves or takes this step, on 15 sites a nm². It assumes a free way to where the path begins, which may be a ready hole in the layer, so the real chance may be orders of magnitude lower.", "collisions_per_site_and_s_at_10_Pa": [5700.0, 5200.0, 4800.0], "log10_chance_per_collision_if_the_way_in_is_free": {"rev-vdW-DF2": [-8.4, -8.3, -8.2], "r²SCAN+rVV10": [-6.3, -6.6, -6.7], "optB88-vdW": [-4.6, -5.2, -5.6], "RPBE": [-39.4, -33.9, -30.0], "range": [34.8, 28.7, 24.4], "range_without_RPBE": [3.8, 3.1, 2.6]}}}, "in_rev-vdW-DF2": {"apart": {"Al(CH3CH(CH2)CH3)3*": "it lies clear of the slab"}, "along_the_path": {"before": {"eV_against_the_top_on_the_structures_mesh": -0.55, "parting_Al1–C15_Å": 2.05, "bonded": "Al to 1 Al and 1 Ni"}, "top": {"eV_against_the_top_on_the_structures_mesh": 0.0, "parting_Al1–C15_Å": 3.01, "bonded": "Al to 2 Al and 1 Ni; C to 1 Al"}, "after": {"eV_against_the_top_on_the_structures_mesh": -0.02, "parting_Al1–C15_Å": 3.5, "bonded": "Al to 1 Al and 1 Ni; C to 1 Al"}}, "at_the_top": {"bonds_to_the_slab_Å": {"Al1–Ni(s)": [2.4], "Al1–Al(s)": [2.94, 3.16], "C15–Al(s)": [2.16]}, "own_bonds_Å": {"Al1–C2": 2.02, "C2–C5": 1.54, "C5–C7": 1.53, "C5–C11": 1.53, "C15–C18": 1.55, "C18–C20": 1.54, "C18–C24": 1.53, "Al1–C28": 2.03, "C28–C31": 1.54, "C31–C33": 1.53, "C31–C37": 1.53}, "bader_charge_e": -0.24, "bader_charges_e": {"Al1": 2.0, "C2": -0.63, "C5": 0.08, "C7": 0.02, "C11": 0.01, "C15": -0.62, "C18": 0.08, "C20": 0.02, "C24": 0.02, "C28": -0.66, "C31": 0.09, "C33": 0.02, "C37": 0.02}, "work_function_eV": {"the_layer_alone": 2.86, "with_it": 3.23}, "wavenumbers_cm-1": "44i 54 58 68 77 82 93 100 112 124 135 146 153 160 174 184 204 209 232 245 251 277 281 292 323 334 339 349 377 388 411 414 427 488 549 575 602 611 663 796 808 816 895 900 903 918 926 929 937 950 952 984 997 1002 1022 1042 1053 1129 1138 1145 1150 1155 1162 1188 1194 1197 1282 1290 1303 1309 1310 1322 1338 1339 1341 1353 1356 1361 1367 1374 1383 1422 1426 1433 1433 1434 1435 1443 1447 1448 1450 1458 1460 2826 2844 2854 2859 2888 2906 2911 2912 2918 2918 2923 2934 2935 2949 2958 2970 2974 2974 2975 2987 2990 2991 2994 3003 3017 3024 3027", "to_the_nearest_spectators_Å": ["H14–H(l) 1.93", "H9–H(l) 2.11", "C24–H(l) 2.39"], "structure_Å": "Al1 0.00 0.00 1.77; C2 -1.00 -1.21 3.04; H3 -0.85 -2.26 2.72; H4 -0.50 -1.11 4.02; C5 -2.50 -0.97 3.26; H6 -3.04 -1.36 2.37; C7 -3.01 -1.71 4.51; H8 -4.09 -1.59 4.64; H9 -2.79 -2.79 4.46; H10 -2.51 -1.31 5.41; C11 -2.81 0.52 3.38; H12 -2.15 0.99 4.12; H13 -2.67 1.03 2.42; H14 -3.85 0.70 3.71; C15 2.78 -1.09 2.13; H16 3.62 -1.79 1.97; H17 3.23 -0.09 1.97; C18 2.37 -1.15 3.62; H19 1.57 -0.42 3.79; C20 3.57 -0.72 4.49; H21 3.30 -0.70 5.56; H22 3.93 0.28 4.21; H23 4.41 -1.43 4.36; C24 1.85 -2.49 4.15; H25 2.67 -3.20 4.32; H26 1.35 -2.34 5.13; H27 1.11 -2.94 3.48; C28 0.77 1.73 2.50; H29 0.03 2.50 2.19; H30 1.61 1.92 1.80; C31 1.26 2.10 3.91; H32 2.11 1.44 4.16; C33 1.81 3.53 3.93; H34 2.59 3.67 3.16; H35 2.23 3.78 4.91; H36 1.01 4.26 3.72; C37 0.21 1.94 5.00; H38 -0.67 2.58 4.80; H39 0.61 2.23 5.99; H40 -0.15 0.90 5.08; Al(s) 2.06 -1.27 0.09; Al(s) -0.28 2.10 -0.58; Ni(s) -0.20 -0.36 -0.59; H(l) -5.32 0.07 2.64; H(l) -2.46 -4.79 3.89; H(l) 2.70 -3.97 2.48"}}, "notes": ["Al(CH3CH(CH2)CH3)3* is bound differently on the clean face (Al to 2 Al and 2 Ni; C to 1 Al), so the two faces' values are of unlike states.", "In RPBE the reactant lies above the free molecule at this structure, so barriers and rates from that state mean little there."], "doubts": ["The barrier to getting through the layer from the gas has no estimate here, and may be what limits this step.", "Some of these results are doubtful; see the notes after them."], "notes_on_the_results": {"doubts": ["In rev-vdW-DF2 3 of 5 starts of Al(CH3CH(CH2)CH3)3* on the clean face didn't stay as they were. The lowest of those became Al(CH3CH(CH2)CH3)2* + CH3CH(CH2)CH3*, 0.05 eV below the given state, which may be short-lived."]}, "run_times": ["a search for a fragment's layers with the learned potential PET-MAD (283 atoms): 6,608 s on 16 vCPUs (AMD EPYC).", "anneals by molecular dynamics, and relaxations with a learned potential, and not DFT (169 atoms): 116 s on one shared H100.", "relaxations with a learned potential, and not DFT (169 atoms): 2 s on one shared H100.", "rev-vdW-DF2 relaxation of a slab in our DFT code, 5 runs (169 atoms): 190 to 910 s each on 16 vCPUs (AMD EPYC, Intel Xeon).", "a run of our DFT code that needed more memory (169 atoms): 552 s on 16 vCPUs (AMD EPYC).", "rev-vdW-DF2 single point on a slab in our DFT code, with a search for lower electronic states, 2 runs (169 to 209 atoms): 221 to 431 s each on 32 vCPUs (AMD EPYC, Intel Xeon).", "a search for a fragment's poses with the learned potential PET-MAD (152 atoms): 2,747 s on 16 vCPUs (AMD EPYC).", "a search for a step's saddles with the learned potential PET-MAD, 2 runs (152 to 209 atoms): 1,728 to 3,053 s each on 16 vCPUs (AMD EPYC).", "a search for a fragment's poses among spectators with the learned potential PET-MAD (209 atoms): 4,371 s on 16 vCPUs (AMD EPYC).", "rev-vdW-DF2 search for a saddle and its ends in our DFT code, with the learned potential PET-MAD choosing the steps (209 atoms): 2,745 s on 16 vCPUs (Intel Xeon).", "rev-vdW-DF2 single point on a slab in our DFT code, with a search for lower electronic states, 2 runs (169 atoms): 98 to 555 s each on 16 vCPUs (AMD EPYC, Intel Xeon).", "r²SCAN+rVV10 single point on a slab in our DFT code, with a search for lower electronic states (169 atoms): 629 s on 16 vCPUs (Intel Xeon).", "optB88-vdW single point on a slab in our DFT code, with a search for lower electronic states (169 atoms): 202 s on 16 vCPUs (Intel Xeon).", "RPBE single point on a slab in our DFT code, with a search for lower electronic states (169 atoms): 136 s on 16 vCPUs (Intel Xeon).", "r²SCAN+rVV10 single point on a slab in our DFT code, with a search for lower electronic states (209 atoms): 203 s on 32 vCPUs (AMD EPYC).", "optB88-vdW single point on a slab in our DFT code, with a search for lower electronic states (209 atoms): 83 s on 32 vCPUs (AMD EPYC).", "RPBE single point on a slab in our DFT code, with a search for lower electronic states (209 atoms): 61 s on 32 vCPUs (AMD EPYC).", "rev-vdW-DF2 force constants of an adsorbate by finite differences in our DFT code, 7 runs (209 atoms): 999 to 1,973 s each on 16 vCPUs (AMD EPYC, Intel Xeon)."]}